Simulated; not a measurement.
{"formula": "MgFeRuP2", "space_group": "I-4m2", "property": "optical response and colour of a metal", "method": {"name": "r²SCAN", "program": "dft", "known_error": "In our tests on 21 metals, its reflectance near 633 nm missed the measured one by 4 percentage points in the median, but by 19 to 28 in copper, TiN and AuAl₂, and in an earlier test by 38 in VN."}, "notes": ["The spectrum is that of independent particles, without local fields or spin–orbit coupling. The free electrons' damping isn't calculated, but taken as 0.1 eV. The transitions between bands are smeared by 0.1 eV, and their lifetimes, which would smooth peaks and dips, are left out.", "A reflectance is a flat surface's at normal incidence, and the colour is that of its mirror reflection in daylight. They and ε are means over polarisations. The film is free-standing and has that mean ε, and the sunlight is AM1.5G. The sphere is far smaller than the wavelength, and a value for a range is a mean over photon energy.", "These are the figures of the magnetic order that is given, and can change much with that order. The plasma energy and colour can be far off if the moments are false. Its magnetic order, with its orbitals, has less symmetry than the structure, and so adds to any difference between polarisations. Domains, or warmth, would average that part out.", "The lowest plasmon is taken as the first energy at which ε₁ rises through zero with an ε₂ under 2, or under 5 if that zero is sharp. The strongest peak of energy loss can lie far higher. Over 8 eV ε₁ often grazes zero, so the plasmon can be many eV wide, and another zero could have counted. Its energy hasn't been tested against measurement.", "The remaining notes are on the crystal's structure and ground state.", "r²SCAN puts the magnetic metals Cr, Fe and Co too low in energy beside many of their compounds, so one that has been made can seem unstable, most of all where that element is among its competing phases.", "r²SCAN can give a metal moments that are too large, or that the real one lacks, and can choose the wrong order."], "structure": {"cell": {"a": 3.918, "c": 9.083}, "sites": [["Mg", "2a", 0, 0, 0], ["Fe", "2c", 0, 0.5, 0.25], ["Ru", "2d", 0, 0.5, 0.75], ["P", "4e", 0, 0, 0.3764]], "relaxed_in": "r²SCAN", "starting_structure": "a calculated one from the Alexandria database"}, "values": {"unscreened_plasma_energy_of_free_electrons_eV": 2.57, "polarisation_of_plasmon_and_onset": "across c", "lowest_plasmon_eV": 21.92, "interband_onset_eV": null, "reflectance_percent": {"450 nm": 39, "550 nm": 42, "633 nm": 45, "650 nm": 46}, "permittivity_at_633_nm": {"ε1": 3.2, "ε2": 15}, "interband_ε2": {"0.5 eV": 53, "0.75 eV": 35, "1 eV": 21, "1.25 eV": 21, "1.5 eV": 19, "2 eV": 15, "3 eV": 11, "5 eV": 11}, "colour_CIELAB": {"L*": 71, "a*": 2, "b*": 4, "C*": 5}, "sunlight_absorbed_by_an_opaque_piece_percent": 51, "daylight_through_a_10_nm_film_percent": 33, "width_of_hyperbolic_range_eV": null, "absorption_of_a_small_sphere_in_water_um2_per_um3": {"400 to 700 nm": 15, "700 to 1350 nm": 6.3}, "mean_interband_ε2_from_800_to_2500_nm": 28}, "ground_state": {"method": "r²SCAN", "program": "dft", "energy_above_hull_meV_per_atom": 78, "magnetic_order": "antiferromagnetic"}, "notes_on_the_results": {"notes": ["The free electrons' plasma energy is 2.57 eV (2.6 across c and 2.4 along c). The plasmon is given for light polarised across c, where the crystal conducts best. That polarisation's ε₁ first rises through zero at 0.95 eV, but with an ε₂ of 23 that is too damped to count as a plasmon. The lowest zero that is sharp, or has little loss, is the plasmon at 21.92 eV.", "Up to 8 eV, the mean ε₂ of the transitions between bands has a local peak of 12 at 4.4 eV. For light polarised across c, the ε₂ of the transitions between bands is already over 1 at 0.3 eV, the lowest energy that is looked at, so no onset is given. A clear window, in which it stays under 1 just above the plasmon, is looked for only where the plasmon lies under 5 eV.", "At 633 nm, by axis, ε is 3.7 + 17i across c and 2.2 + 9.9i along c. Depending on the polarisation, it reflects 48% across c and 38% along c, a contrast of 10 points.", "The absorption of a small sphere of it in water has no strong, clear peak between 0.5 and 5 eV, but rises to 38 μm² per μm³ by 5 eV. The sphere's plasmon needs ε₁ near −3.5 and a small ε₂.", "From 4.86 eV to 6.62 eV, ε₁ is negative for one polarisation and positive for another, and that is the widest of several such stretches. But to count as hyperbolic it has to be larger in size than ε₂ in both, and no such range is 0.05 eV wide. Within that stretch it comes nearest at 6.32 eV, where ε is −1.1 + 6.9i across c and 4.8 + 12i along c.", "The order of its spins splits polarisations that the structure makes alike, so its contrast between polarisations and any hyperbolic range may owe something to that order, and aren't given as values."]}, "run_times": {"this_property": ["r²SCAN single point with independent-particle optics (10 atoms, 735 k-points, 117 bands, k·p interpolation between the k-points, spin-polarised): 1.9 min on 16 vCPUs (AMD EPYC)."]}}